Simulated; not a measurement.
{"formula": "Pd8Au3", "space_group": "C2/m", "property": "magnetic ground state among collinear orders", "method": {"name": "r²SCAN", "program": "dft", "known_error": "On metals with no moment on V to Ni or in an f shell in our tests, it told rightly whether a magnet has a net moment or is an antiferromagnet in 4 of 7, gave moments to 7 of 18 that have no magnetic order, and made weak magnets' moments several times too large. Its competing phases and elements may have used any of our builds. Put on one zero, their energies agreed within 0.13 meV per atom in nine of ten, but about one magnetic run in fifty ended in another state."}, "notes": ["The moments are spins alone, and a site's is that within a sphere whose radius is about 0.4 of its atom's shortest bond.", "A label such as Pd1 counts that element's sites, in the structure's order.", "The values with spin–orbit coupling rest on a further run, with no atom moved and the spins started along c. All the others leave it out."], "caution": "Some of these results are doubtful; see the notes after them.", "values": {"magnetic_order": "ferromagnetic", "kind_of_order_is_decided_in_this_method": false, "net_moment_μB_per_formula_unit": 1.88, "magnetisation_T": 0.13, "site_moments_μB": {"Pd1": 0.25, "Pd2": 0.26, "Pd3": 0.19, "Pd4": 0.24, "Au1": 0.03, "Au2": 0.03}, "spin_polarisation_at_fermi_level_percent": -51, "with_spin_orbit": {"sizes_of_spin_moments_μB": {"Pd": 0.17}, "net_spin_moment_μB_per_formula_unit": 1.33}, "without_it_on_the_same_k_points": {"sizes_of_spin_moments_μB": {"Pd": 0.24}, "net_spin_moment_μB_per_formula_unit": 1.9}, "list_of_orders": [{"order": "parallel spins", "energy_meV_per_magnetic_atom": 0}, {"order": "no moments", "energy_meV_per_magnetic_atom": 3.0}]}, "structure": {"cell": {"a": 8.882, "b": 3.953, "c": 10.154, "beta": 105.34}, "sites": [["Pd", "4i", 0.1812, 0, 0.2716], ["Pd", "4i", 0.2722, 0, 0.9092], ["Pd", "4i", 0.3629, 0, 0.5463], ["Pd", "4i", 0.4548, 0, 0.1814], ["Au", "2a", 0, 0, 0], ["Au", "4i", 0.0922, 0, 0.6377]], "relaxed_in": "r²SCAN", "starting_structure": "a calculated one from the Alexandria database"}, "ground_state": {"method": "r²SCAN", "program": "dft", "energy_above_hull_meV_per_atom": 2}, "notes_on_the_results": {"notes": ["By their coarse meshes of k-points, the list's energies can be several meV off.", "The polarisation is averaged over about 0.1 eV, and is negative since it favours the minority spin.", "The magnetic order is undecided, since the lowest states are too close to rank with confidence. One of them has no moments, and the values are for another. DFT often gives a metal weak moments that the real one lacks, so this one's may not be real.", "This is the lowest state found from ten collinear starts. The list's distances and energies, per Pd, are from rougher runs with fewer k-points, on the structure relaxed from parallel spins. With the two compared states relaxed and with the full k-points, the best other state lies 2.1 meV per Pd higher."]}}